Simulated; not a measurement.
{"formula": "Y2PdAu", "space_group": "P2_1/m", "property": "surface energy and work function", "of": {"face": "(1 0 -1)", "termination": "Pd, with Y at 0.41 Å beneath it as cut"}, "method": {"name": "r²SCAN on a slab", "program": "dft", "known_error": "In our r²SCAN tests, work functions were 0.2 eV too low on average and up to 0.7 (37 faces of 16 crystals), and five elements' mean surface energies within 21% of measurement; compounds' are untested."}, "notes": ["The surface stress is rough: in our test on one face of a metal, it went from 0.8 to 1.9 N/m with the mesh and the thickness.", "The cut breaks 16.8 Y–Pd (2.92 to 3.02 Å), 5.6 Y–Au (3.01 Å) and 5.6 Y–Y (3.69 Å) bonds per nm², for the two new faces together.", "The slab is bare and stoichiometric. A learned potential (PET-OMat) chose its cut and starting positions, from which r²SCAN relaxed it. A reconstruction may have been missed, and no other thickness was tried.", "The values leave out spin–orbit coupling."], "caution": "The crystal's structure or ground state is in some doubt; see the notes after the results.", "structure": {"cell": {"a": 5.649, "b": 4.608, "c": 7.552, "beta": 109.77}, "sites": [["Y", "2e", 0.2204, 0.25, 0.4319], ["Y", "2e", 0.2284, 0.25, 0.9299], ["Pd", "2e", 0.6705, 0.25, 0.2936], ["Au", "2e", 0.6705, 0.25, 0.7917]], "relaxed_in": "r²SCAN", "starting_structure": "a calculated one from the Alexandria database", "slab": {"atoms": 24, "thickness_A": 15.5, "surface_cell": {"a": 4.61, "b": 7.75, "gamma": 90.0}}}, "values": {"surface_energy_J_per_m2": 1.29, "work_function_eV": 3.19, "tensile_surface_stress_averaged_over_directions_N_per_m": 0.0, "outer_atoms_move_out_from_slab_middle_A": {"Pd": -0.36}}, "ground_state": {"method": "r²SCAN", "program": "dft", "energy_above_hull_meV_per_atom": 0, "magnetic_order": "none"}, "notes_on_the_results": {"notes": ["Another cut of this face gives 1.22 J/m².", "The remaining notes are on the crystal's structure and ground state.", "Learned potentials relaxed some other structures of this formula and put them higher, and DFT didn't calculate them, so one may still be lower."]}, "run_times": {"this_property": ["The learned potential PET-OMat, first guess at the structure, which DFT may not use (8 atoms): 10 s on 4 vCPUs (AMD EPYC).", "The learned potential PET-OMat, screening and relaxations of candidate slabs, 3 runs (at most 112 atoms): from 25 s (1 face) to 2.6 min (15 faces) on 16 vCPUs, summing to 3.8 min.", "r²SCAN relaxation in a fixed cell, 5 runs (cell with vacuum): from 10 s (16 atoms, 56 k-points, 5 steps) to 2.7 min (24 atoms, 40 k-points, 4 steps) on 16 vCPUs, summing to 5.2 min.", "r²SCAN single point, 8 runs: from 20 s (24 atoms, 84 k-points, cell with vacuum) to 66 s (24 atoms, 96 k-points, cell with vacuum) on 16 vCPUs, summing to 4.3 min.", "Together these used 3.6 vCPU-hours.", "These runs were for 5 cuts of its faces together."]}}